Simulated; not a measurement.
{"formula": "CoSe2", "space_group": "Pa-3", "property": "sound speeds, the Debye temperature, and rough estimates of the thermal conductivity", "method": {"name": "Christoffel's equation for sound, starting from the crystal as relaxed in vdW-DF3-opt2", "program": "VASP 6.6.1", "run_in": "vdW-DF3-opt2", "by_quantity": ["Debye temperature, longitudinal speed of sound, transverse speed of sound: vdW-DF3-opt2, from the elastic constants"], "in_general": "The elastic constants, from strained cells in the ground state's own method, give the speeds and the Debye temperature. Cahill's model gives the conductivity of a glass, and Slack's formula a rough one for the crystal, with no scattering calculated and the anharmonicity guessed from Poisson's ratio. In our test on 51 measured crystals, with r²SCAN's elastic constants, Slack's was typically off by a factor of 2.6, either way. The ground state's own program gives the stresses. Our own scripts fit the elastic constants to them, and apply the published formulas.", "caveats": ["The ground state's runs didn't search the filling of the open d or f shell, so a state of lower energy, perhaps with a gap, may have been missed."]}, "caution": "Some of these results are doubtful; see the notes after them.", "structure": {"cell": {"a": 5.79}, "sites": [["Co", "4a", 0, 0, 0], ["Se", "8c", 0.3715, 0.3715, 0.3715]], "relaxed_in": "vdW-DF3-opt2", "starting_structure": "a measured one from the Crystallography Open Database"}, "values": {"longitudinal_sound_speed_of_a_polycrystal_in_km/s": 5.21, "shear_sound_speed_of_a_polycrystal_in_km/s": 3.13, "Debye_mean_of_the_sound_speeds_in_km/s": 3.45, "highest_sound_speed_in_any_direction_in_km/s": 5.51, "lowest_sound_speed_in_any_direction_in_km/s": 2.91, "acoustic_impedance_of_a_polycrystal_in_MRayl": 38.7, "Debye_temperature_from_the_elastic_constants_in_K": 406, "least_lattice_thermal_conductivity_at_300_K_by_Cahill's_model_in_W/(m_K)": 0.9, "lattice_thermal_conductivity_at_300_K_by_Slack's_formula_in_W/(m_K)": null}, "notes_on_the_results": {"notes": ["Sound, from the elastic constants by VASP's vdW-DF3-opt2: in a polycrystal 5.21 km/s lengthwise and 3.13 in shear, from a bulk modulus of 104 GPa, a shear modulus of 72.7 GPa and a density of 7.42 g/cm³. Its acoustic impedance is 38.7 MRayl.", "The three waves' speeds in km/s are 5.51, 2.91 and 2.91 along a. Over all directions they range from 2.91 to 5.51.", "Debye temperature: 406 K, from a mean speed of 3.45 km/s, which is over the single crystal's directions and weights the slowest waves most.", "Cahill's model gives 0.90 W/(m K) at 300 K for the conductivity that its lattice would have as a glass, which is roughly the least that it could have.", "In vdW-DF3-opt2 it is a metal, whose electrons carry and scatter heat, so Slack's estimate is left out.", "The constants are rough, as the moments change abruptly under strain."], "on_the_method": {"caveats": ["The constants are rough, as the moments change abruptly under strain."]}}, "run_times": {"this_calculation": ["The learned potential PET-OMat, finite-difference Hessian to precondition DFT's relaxation, 3 runs (12 atoms): 9 to 10 s each on 4 vCPUs (AMD EPYC), summing to 28 s.", "VASP, vdW-DF3-opt2 relaxation in a fixed cell for the elastic constants, 3 runs (12 atoms, 10×10×10 k-mesh, spin-polarised, 3 steps): 15 to 96 min each on 16 vCPUs, summing to 2.7 h.", "Together these used 43 vCPU-hours."]}}